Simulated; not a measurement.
{"formula": "AsS2", "space_group": "P2_1", "property": "Pockels effect", "method": {"name": "r²SCAN perturbation theory for χ⁽²⁾, the Raman tensors and the Born charges, and r²SCAN+rVV10 finite displacements for the vibrations at Γ, in a clamped cell at 0 K and at low optical frequency", "program": "Our DFT code, with our own scripts for combining those by Veithen, Gonze and Ghosez's formula", "known_error": "In our tests on three crystals whose gaps in r²SCAN are under 1.5 eV, CdSe's r was 0.9 times the measured one, GaAs's 1.4 times, and CuCl's had the wrong sign."}, "notes": ["r is in Voigt's notation, with x along a, y along b and z normal to both. Symmetry gives the entries that aren't listed, and all change sign in the inverted crystal.", "Each largest value is over all polarisations of the light and directions of the field. The field's sense, which isn't given, is the one that makes r positive, and its parts' signs follow that.", "A field E changes the refractive index n by −n³rE/2.", "The electrons' and the ions' parts are given for the six largest entries only.", "The remaining notes are on the crystal's structure and ground state.", "The gap in r²SCAN+rVV10 is typically 20 to 30% too narrow, by our tests."], "caution": "The crystal's structure or ground state is in some doubt; see the notes after the results.", "structure": {"cell": {"a": 7.154, "b": 10.007, "c": 7.923, "beta": 106.17}, "sites": [["As", "2a", 0.0354, 0, 0.3759], ["As", "2a", 0.1107, 0.5092, 0.1562], ["As", "2a", 0.2676, 0.2839, 0.9375], ["As", "2a", 0.4055, 0.2906, 0.4684], ["S", "2a", 0.051, 0.2848, 0.6595], ["S", "2a", 0.0532, 0.2877, 0.1117], ["S", "2a", 0.237, 0.9742, 0.6591], ["S", "2a", 0.2692, 0.0007, 0.2194], ["S", "2a", 0.3186, 0.5055, 0.9783], ["S", "2a", 0.3191, 0.5065, 0.4359], ["S", "2a", 0.3616, 0.7884, 0.6858], ["S", "2a", 0.3956, 0.8155, 0.2457]], "relaxed_in": "r²SCAN+rVV10", "starting_structure": "a calculated one from the Materials Project"}, "values": {"largest_r_pm_per_V": 3.77, "largest_n3r_pm_per_V": 65.3, "largest_n3r_over_the_permittivity_along_the_field_pm_per_V": 8.8, "of_the_largest_r": {"light_polarised": "along b", "field": "along b", "electrons_part_pm_per_V": 3.19, "ions_part_pm_per_V": 0.58, "clamped_permittivity_along_the_field": 7.42, "vibrations_that_give_most": [{"frequency_cm-1": 361, "part_pm_per_V": 0.74, "kinetic_energy": "77% on S and 23% on As"}]}, "r_pm_per_V": {"r22": -3.77, "r12": -0.34, "r32": -0.33, "r43": -0.31, "r61": -0.25, "r41": 0.08, "r52": -0.07, "r63": -0.05}, "electrons_parts_pm_per_V": {"r22": -3.19, "r12": -0.11, "r32": 0.01, "r43": 0.01, "r61": -0.12, "r41": -0.1}, "ions_parts_pm_per_V": {"r22": -0.58, "r12": -0.23, "r32": -0.34, "r43": -0.31, "r61": -0.13, "r41": 0.18}, "refractive_indices_for_light_polarised": {"along b": 2.587, "at θ = 89° from z and φ = 180° from x": 2.732, "at θ = 1° from z and φ = 0° from x": 2.842}}, "ground_state": {"method": "r²SCAN+rVV10", "program": "our DFT code", "energy_above_hull_meV_per_atom": 19, "magnetic_order": "none"}, "notes_on_the_results": {"notes": ["The electrons' response keeps r²SCAN's own gap, which is about 1.5 eV on its k-mesh, though a mesh can miss the band edges. The cell is clamped, as above its acoustic resonances, so the part that a piezoelectric strain adds is left out.", "The product n³r is largest for about the same light and field as r.", "The ratio of n³r to the clamped permittivity along the field is largest for about the same light and field as r.", "The remaining notes are on the crystal's structure and ground state.", "Only estimates put some other structures of this formula higher, so one may still be lower. They rest partly on a stored DFT result in ABINIT's r²SCAN, shifted by a fit to the scale of our DFT code's r²SCAN+rVV10, and partly on a structure that a learned potential relaxed, and DFT didn't."]}, "run_times": {"this_property": ["Our DFT code, r²SCAN DFPT Raman tensors and χ⁽²⁾ with their ground state (24 atoms, 36 k-points, 384-point k-mesh for the field's response in a reduced basis): 43 min on 32 vCPUs (AMD EPYC).", "Our DFT code, r²SCAN+rVV10 finite-difference Γ-point phonons with their ground state (24 atoms, 40 k-points): 32 min on 16 vCPUs (AMD EPYC).", "Our DFT code, r²SCAN DFPT permittivity and Born charges with their ground state (24 atoms, 40 k-points, 192-point k-mesh for the field's response in a reduced basis): 9.3 min on 16 vCPUs (AMD EPYC).", "Together these used 34 vCPU-hours."]}}